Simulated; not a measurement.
{"formula": "Ti3Se", "space_group": "P4_2/n", "property": "electric field gradients and quadrupole couplings", "method": {"name": "r²SCAN", "program": "dft", "known_error": "In our tests on 74 crystals, none a known magnet or with a U, 83 quadrupole couplings lay typically 10% from the measured ones, but small ones can be far off, and in four salts with nearly degenerate d orbitals Fe's Mössbauer splittings were mostly 1.6 to 3 times too large."}, "notes": ["The gradients are for atoms at rest. Vzz is the tensor's principal value of largest size. A coupling is the size of eQVzz/h, for the isotope's tabulated quadrupole moment Q (Stone, IAEA, INDC(NDS)-0833, 2021). A site's number counts its element's sites in the structure's order.", "The gradients are those of the magnetic state, whose order, uneven filling of the orbitals or slight distortion can give a site a gradient or an asymmetry that the structure's symmetry forbids. Where it makes a site's atoms differ, the largest is given. An NQR line leaves out the hyperfine field of that order, which would split it."], "caution": "Some of these results are doubtful; see the notes after them.", "values": {"sites": {"Ti1": {"Vzz_1e21_V_per_m2": -3.67, "asymmetry": 0.6, "Vzz_axis": "at 71° to its shortest bond (to Se)", "isotope": "49Ti", "quadrupole_coupling_size_MHz": 21.9, "highest_NQR_line_MHz": 4.53}, "Ti2": {"Vzz_1e21_V_per_m2": -5.18, "asymmetry": 0.67, "Vzz_axis": "at 61° to its shortest bond (to Se)", "isotope": "49Ti", "quadrupole_coupling_size_MHz": 30.9, "highest_NQR_line_MHz": 6.32}, "Ti3": {"Vzz_1e21_V_per_m2": -3.46, "asymmetry": 0.51, "Vzz_axis": "at 88° to its shortest bond (to Se)", "isotope": "49Ti", "quadrupole_coupling_size_MHz": 20.7, "highest_NQR_line_MHz": 4.31}, "Se": {"Vzz_1e21_V_per_m2": -2.31, "asymmetry": 0.84}}}, "structure": {"origin_choice": 2, "cell": {"a": 10.053, "c": 5.139}, "sites": [["Ti", "8g", 0.0348, 0.5667, 0.2357], ["Ti", "8g", 0.1052, 0.224, 0.0378], ["Ti", "8g", 0.1475, 0.6655, 0.7054], ["Se", "8g", 0.0448, 0.2121, 0.5388]], "relaxed_in": "r²SCAN", "starting_structure": "a guess, made by putting other elements into another crystal's structure, and relaxing or resizing it with learned potentials"}, "ground_state": {"method": "r²SCAN", "program": "dft", "energy_above_hull_meV_per_atom": 2, "magnetic_order": "antiferromagnetic"}, "notes_on_the_results": {"notes": ["At Se, a coarser mesh of k-points may change the gradient by up to a quarter, or by 0.04 × 10²¹ V/m² where it is small.", "Where the asymmetry is near 1, Vzz's sign and axis say little.", "The remaining notes are on the crystal's structure and ground state.", "DFT often gives a metal weak moments that the real one lacks, so this one's may not be real."]}, "run_times": {"this_property": ["r²SCAN single point with electric field gradients, 2 runs (32 atoms, spin-polarised): 2.1 min (108 k-points) and 8.4 min (192 k-points) on 16 vCPUs."]}}